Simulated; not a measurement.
{"formula": "La2CrO6", "space_group": "C2/c", "property": "band gap under pressure", "method": {"name": "r²SCAN, from cells of slightly less and more volume with the shape and atoms relaxed, at 0 K", "program": "dft", "known_error": "In our tests of r²SCAN on nine mostly stiff crystals without moments, the gap's dE/d ln V was on average 1.0 eV from the measured one and its dE/dP 7 meV per GPa, though a soft crystal's error per GPa can be many times that."}, "notes": ["The remaining notes are on the crystal's structure and ground state.", "The gap in r²SCAN is typically 20 to 30% too narrow, by our tests."], "values": {"gap_slope_with_pressure_meV_per_GPa": -24.3, "gap_slope_with_log_volume_eV": 2.64, "least_direct_gap_slope_with_log_volume_eV": 3.07, "hydrostatic_bulk_modulus_GPa": 109}, "structure": {"cell": {"a": 14.443, "b": 4.403, "c": 8.447, "beta": 107.29}, "sites": [["La", "8f", 0.1697, 0.0077, 0.0847], ["Cr", "4e", 0, 0.4581, 0.25], ["O", "8f", 0.0013, 0.2368, 0.4074], ["O", "8f", 0.0978, 0.3329, 0.7976], ["O", "8f", 0.2437, 0.4791, 0.622]], "relaxed_in": "r²SCAN", "starting_structure": "a measured one from the Crystallography Open Database"}, "ground_state": {"method": "r²SCAN", "program": "dft", "energy_above_hull_meV_per_atom": 0, "band_gap_eV": 2.26, "magnetic_order": "none"}, "notes_on_the_results": {"notes": ["With 2% less and more volume (steps of 0.02 in ln V), and the shape and atoms relaxed, the pressure changes by +2.28 and −2.06 GPa, which is a bulk modulus of 109 GPa. Each 1% of volume changes a by 0.38%, b by 0.28% and c by 0.35%, and the angles too.", "The r²SCAN gap changes by −55 meV when squeezed and by +50 meV when stretched, so dE/d ln V is 2.64 eV and dE/dP is −24.3 meV per GPa.", "The least direct gap changes by −60 meV when squeezed and by +63 meV when stretched, so its dE/d ln V is 3.07 eV and its dE/dP is −28.3 meV per GPa."]}, "run_times": {"this_property": ["r²SCAN relaxation in a fixed cell, 7 runs (18 atoms, 144 k-points): from 12 s (1 step) to 22 s (5 steps) on 16 vCPUs (AMD EPYC), summing to 1.9 min.", "r²SCAN single point with band energies, 3 runs (18 atoms, 36 k-points, bands at 45 k-points): 7 to 10 s each on 16 vCPUs (AMD EPYC), summing to 25 s.", "Together these used 37 vCPU-minutes."]}}